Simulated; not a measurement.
{"formula": "Ru2MnAl", "space_group": "P4/mmm", "property": "plasma frequency and Fermi velocity", "method": {"name": "r²SCAN", "program": "The DFT code and BoltzTraP2 26.3.1", "known_error": "In our tests on 28 metals, its plasma frequencies missed the measured ones by 13% in the median and were mostly too high, most of all in the magnets Fe and FeSn, at 1.7 and 2.6 times the measured."}, "notes": ["BoltzTraP2 interpolated the bands from 7950 irreducible k-points. The sums over the Fermi surface are at 300 K, without spin–orbit coupling, averaged over magnetic domains. The plasma frequency is Drude's, unscreened. All electrons are taken to have one mean free path λ, which isn't calculated. Correlations that make electrons heavier are left out.", "These are the figures of the magnetic order that is given, and can change much with that order.", "The remaining notes are on the crystal's structure and ground state.", "r²SCAN can give a metal moments that are too large, or that the real one lacks, and can choose the wrong order."], "caution": "The crystal's structure or ground state is in some doubt; see the notes after the results.", "values": {"plasma_frequency_eV": 4.0, "rms_fermi_velocity_1e5_m_per_s": 3.91, "resistivity_times_mean_free_path_1e-16_ohm_m2": 14.9, "lowest_plasma_frequency_eV": 2.8, "highest_plasma_frequency_eV": 4.49, "resistivity_times_mean_free_path_along_best_axis_1e-16_ohm_m2": 11.8, "resistivity_times_mean_free_path_along_worst_axis_1e-16_ohm_m2": 30.8}, "structure": {"cell": {"a": 2.968, "c": 5.996}, "sites": [["Ru", "2g", 0, 0, 0.2478], ["Mn", "1c", 0.5, 0.5, 0], ["Al", "1d", 0.5, 0.5, 0.5]], "relaxed_in": "r²SCAN", "starting_structure": "a calculated one from the Open Quantum Materials Database"}, "ground_state": {"method": "r²SCAN", "program": "dft", "energy_above_hull_meV_per_atom": 35, "magnetic_order": "antiferromagnetic"}, "notes_on_the_results": {"notes": ["The plasma frequency is 4.49 eV in the ab plane and 2.80 along c, with a root mean square of 4.00. On their own k-mesh, these sums have 0.53 states per eV and atom at the Fermi level.", "The resistivity times λ is 11.8 × 10⁻¹⁶ Ω m² in the ab plane and 30.8 along c, with a harmonic mean of 14.9.", "The remaining notes are on the crystal's structure and ground state.", "The crystal lies 35 meV per atom above another structure of this formula, one from the Materials Project in space group Fm-3m.", "In its magnetic order, a distortion shifts atoms by up to 0.02 Å, which is averaged out in the structure that is given."]}, "run_times": {"this_property": ["r²SCAN single point with band energies, 40 runs (16 atoms, 1,024 k-points, spin-polarised): from 37 s (bands at 358 k-points) to 2.1 min (bands at 398 k-points) on 16 vCPUs, summing to 55 min.", "BoltzTraP2, band interpolation and Boltzmann transport, 5 runs (16 atoms, 28 bands): from 6 s (73 irreducible k-points) to 64 s (2,865 irreducible k-points) on 4 vCPUs (AMD EPYC), summing to 1.8 min.", "BoltzTraP2, band interpolation and Boltzmann transport (16 atoms, 28 bands, 7,950 irreducible k-points): 3.0 min on 32 vCPUs (AMD EPYC).", "Together these used 16 vCPU-hours."]}}